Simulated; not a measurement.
{"formula": "Sr3In2Sn2", "space_group": "C2/m", "property": "electric field gradients and quadrupole couplings", "method": {"name": "r²SCAN", "program": "dft", "known_error": "In our tests on 74 crystals, 83 quadrupole couplings of various elements lay typically 10% from the measured ones, and within 25% four times in five, though small ones can be far off."}, "notes": ["The gradients are for atoms at rest. Vzz is the tensor's principal value of largest size. A coupling is the size of eQVzz/h, for the isotope's tabulated quadrupole moment Q (Stone, IAEA, INDC(NDS)-0833, 2021). A site's number counts its element's sites in the structure's order.", "Spin–orbit coupling is left out, which can move the gradients at and beside In and Sn. In our tests it moved some heavy elements' by next to nothing, and Bi's in Bi₂Se₃ by over half."], "caution": "Some of these results are doubtful; see the notes after them.", "values": {"sites": {"Sr1": {"Vzz_1e21_V_per_m2": 2.52, "asymmetry": 0.42, "isotope": "87Sr", "quadrupole_coupling_size_MHz": 18.6, "highest_NQR_line_MHz": 3.06}, "Sr2": {"Vzz_1e21_V_per_m2": -2.91, "asymmetry": 0.06, "isotope": "87Sr", "quadrupole_coupling_size_MHz": 21.4, "highest_NQR_line_MHz": 3.57}, "In": {"Vzz_1e21_V_per_m2": -2.1, "asymmetry": 0.8, "Vzz_axis": "at 18° to its shortest bond (to Sn)", "isotope": "115In", "quadrupole_coupling_size_MHz": 39.2, "highest_NQR_line_MHz": 6.19}, "Sn": {"Vzz_1e21_V_per_m2": 15.4, "asymmetry": 0.68}}}, "structure": {"cell": {"a": 12.281, "b": 4.903, "c": 8.671, "beta": 113.78}, "sites": [["Sr", "2a", 0, 0, 0], ["Sr", "4i", 0.1753, 0, 0.6312], ["In", "4i", 0.3126, 0, 0.0597], ["Sn", "4i", 0.4659, 0, 0.6529]], "relaxed_in": "r²SCAN", "starting_structure": "a calculated one from the Alexandria database"}, "ground_state": {"method": "r²SCAN", "program": "dft", "energy_above_hull_meV_per_atom": 63, "magnetic_order": "none"}, "notes_on_the_results": {"notes": ["By Löwdin's projections, In's p orbital along the axis of Vzz holds 0.74 electrons, and the two across it 0.79 each on average. These counts move charge from anions to cations, so they compare only between sites with like neighbours, and to about 0.03 electron. In our tests an imbalance of under 0.2 electron followed the gradient poorly.", "At Sr1, Sr2 and Sn, a coarser mesh of k-points may change the gradient by up to a quarter, or by 0.04 × 10²¹ V/m² where it is small.", "The remaining notes are on the crystal's structure and ground state.", "Another structure of this formula, one built by analogy with a form of Sr₃Al₂Sn₂, in space group Immm, lies 33 meV per atom below the crystal."]}, "run_times": {"this_property": ["r²SCAN single point with electric field gradients, 2 runs (7 atoms): 24 s (864 k-points) and 58 s (1,728 k-points) on 16 vCPUs (Intel Xeon).", "r²SCAN single point (7 atoms, 400 k-points): 22 s on 16 vCPUs (Intel Xeon).", "Together these used 28 vCPU-minutes."]}}